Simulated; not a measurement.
{"formula": "Fe2Pd8Al", "space_group": "C2/m", "property": "magnetocrystalline anisotropy and orbital moments", "method": {"name": "r²SCAN with spin–orbit coupling, in the projected form, by second variation, summed by tetrahedra", "program": "dft", "known_error": "On 20 ferromagnetic metals in our tests, given their measured structures and orders, it had the measured easy direction for 16 and the anisotropy constant within a factor of two for 10, but another order can reverse its sign. r²SCAN has no unique form for spins that can tilt. On 60 random magnets with small cells, in the DFT code but with smearing, older PAW data and coarser k-meshes, the spin–orbit part in its multicollinear form, which we trust less, differed from the projected form's by a median of 21%, and had the other sign for 6. In the projected form, second variation came within 10% of self-consistent runs for 56 of the 58 of those that had both."}, "notes": ["The anisotropy field is 2K/M, the magnetic hardness is √(K/μ₀M²), and the bound on the energy product is for a coercivity as large as that field.", "The anisotropy is for 0 K, and includes the dipolar energy. We haven't tested the orbital moments against measurements.", "An element's sites are numbered as they come in the structure.", "The remaining notes are on the crystal's structure and ground state.", "r²SCAN puts the magnetic metals Cr, Fe and Co too low in energy beside many of their compounds, so one that has been made can seem unstable, most of all where that element is among its competing phases.", "r²SCAN can give a metal moments that are too large, or that the real one lacks, and can choose the wrong order."], "structure": {"cell": {"a": 13.69, "b": 3.982, "c": 6.039, "beta": 105.45}, "sites": [["Fe", "4i", 0.2785, 0, 0.3499], ["Pd", "4i", 0.0986, 0, 0.4596], ["Pd", "4i", 0.1777, 0, 0.9229], ["Pd", "4i", 0.3514, 0, 0.7936], ["Pd", "4i", 0.4579, 0, 0.2612], ["Al", "2a", 0, 0, 0]], "relaxed_in": "r²SCAN", "starting_structure": "a calculated one from the Alexandria database"}, "values": {"anisotropy_constant_MJ_per_m3": 0.6, "anisotropy_energy_meV_per_magnetic_atom": 0.3, "easy_axis": "b", "hard_axis": "[2 0 −1]", "direction_is_clear_of_the_k_point_error": true, "anisotropy_field_T": 2.5, "magnetic_hardness_parameter": 1.45, "bound_on_the_energy_product_kJ_per_m3": 72, "spin_magnetisation_T": 0.6, "orbital_moments_μB": {"spins along b": {"Fe": 0.055, "Pd1": 0.024, "Pd2": 0.022, "Pd3": 0.024, "Pd4": 0.016}, "spins along [0.20 0 1]": {"Fe": 0.062, "Pd1": 0.028, "Pd2": 0.021, "Pd3": 0.017, "Pd4": 0.013}}}, "ground_state": {"method": "r²SCAN", "program": "dft", "energy_above_hull_meV_per_atom": 29, "magnetic_order": "ferromagnetic"}, "notes_on_the_results": {"notes": ["Spin–orbit coupling is added to the collinear state by second variation. In r²SCAN the spin moments within atomic spheres are Fe 3.48, Pd1 0.22, Pd2 0.21, Pd3 0.23, Pd4 0.13 μB.", "The easiest direction is b. Spins along [0.20 0 1] cost 0.297 meV per magnetic atom more, and along [2 0 −1], the hardest, 0.489. The barrier between the first two is K = 0.60 MJ/m³, to within about 0.03 from the k-points and how they are summed.", "In meV per magnetic atom, the energy along [0.20 0 1] less that along b is made of +0.275 from spin–orbit coupling in second variation with smearing, −0.006 from removing the smearing and +0.028 from the dipolar fields between the atoms (without a sample's shape). Half the change in each element's spin–orbit energy is Fe +0.020, Pd +0.247, Al +0.000. That splits what two elements cause together equally between them, and would add up to the first part if second order were exact.", "Orbital moments are means over a site's atoms, projected on orthogonalised (Löwdin) atomic orbitals, in second variation, and positive where parallel to the atom's spin.", "The dipolar part is summed over the spin density of the run without spin–orbit coupling. It leaves out each atom's field on itself, taking an atom to be all the points that lie nearest to it.", "In its projected form, r²SCAN sees the spin density only along the direction that is being tested, so a tilt of the spins away from that direction has no exchange field.", "The finest k-mesh has 2,160 points. The directions' energies are summed on it by tetrahedra, which have no smearing but converge more slowly with the k-mesh. The density, the spin and orbital moments and the elements' shares have a Gaussian smearing of 0.1 eV. The PAW data and the cutoff, of 561 eV, are the defaults of the DFT code."]}, "run_times": {"this_property": ["r²SCAN single point (11 atoms, 270 k-points, spin-polarised): 49 s on 8 vCPUs (Intel Xeon).", "NumPy and SciPy, dipolar sum over the spin density: 7 s on 8 vCPUs (Intel Xeon).", "r²SCAN single point with force-theorem magnetic anisotropy, continued from the converged state (11 atoms, 270 k-points, 2,160-point k-mesh for the non-self-consistent bands, spin-polarised): 7.8 min on 8 vCPUs (Intel Xeon).", "Together these used 70 vCPU-minutes."]}}